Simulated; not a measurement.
{"formula": "YTiO3", "space_group": "Pnma", "property": "the elastic constants, and the bulk, shear and Young's moduli", "method": {"name": "small strains, starting from the crystal as relaxed in RPBE", "program": "our DFT code", "run_in": "RPBE", "as_run": ["Our DFT code strained the relaxed crystal, in RPBE."], "in_general": "The cell is strained slightly along each independent direction, its atoms are relaxed, and the elastic constants are read from the stresses, in the ground state's own method and magnetic order. The moduli are Hill's means for a dense polycrystal at 0 K. They say how a perfect crystal gives at first, and nothing of when it yields or breaks. Our DFT code, VASP or ABINIT gives the forces and stresses, and our own scripts fit the constants to them. Outside our DFT code they also relax the atoms, and they correct VASP's stress for its cutoff.", "caveats": ["The ground state's runs didn't search the filling of the open d or f shell, so a state of lower energy, perhaps with a gap, may have been missed."]}, "notes": ["Our DFT code strained the relaxed crystal, in RPBE."], "values": {"bulk_modulus_in_GPa": 168, "shear_modulus_in_GPa": 72, "Young's_modulus_in_GPa": 190}, "structure": {"cell": {"a": 5.742, "b": 7.76, "c": 5.377}, "sites": [["Y", "4c", 0.0709, 0.25, 0.4775], ["Ti", "4a", 0, 0, 0], ["O", "4c", 0.453, 0.25, 0.6228], ["O", "8d", 0.1971, 0.5589, 0.6912]], "relaxed_in": "RPBE", "starting_structure": "a measured one from the Crystallography Open Database"}, "notes_on_the_results": {"notes": ["Elastic constants in GPa (atoms relaxed under strains of about 2%, x along a and y in the plane of a and b): C₁₁ = 287, C₁₂ = 129, C₁₃ = 136, C₂₂ = 242, C₂₃ = 98.3, C₃₃ = 271, C₄₄ = 62.7, C₅₅ = 71.0, C₆₆ = 85.8.", "A polycrystal, by Hill's mean: bulk modulus 168 GPa, shear modulus 72.4 GPa, Young's modulus 190 GPa, Poisson's ratio 0.31."]}, "run_times": {"this_calculation": ["Our DFT code, RPBE relaxation in a fixed cell for the elastic constants, 7 runs (20 atoms, 1,404 k-points, spin-polarised): from 1.8 min (3 steps) to 13 min (6 steps) on 16 vCPUs, summing to 47 min."]}}